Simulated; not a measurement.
{"formula": "Cu3NbTeSe3", "space_group": "R3m", "property": "large polarons", "method": {"name": "r²SCAN, by Fröhlich's model and Feynman's solution of it, from the band masses, the Born charges and the vibrations at Γ", "program": "dft", "known_error": "In our tests on six simple semiconductors and halides, the electrons' coupling lay within 20% of the value that follows from measurements in five (listed by Devreese, arXiv:cond-mat/0004497) and was half of it in CuCl (whose measured phonon we took from memory), and holes, edges of d or f bands and compounds of Pb, Bi or Po weren't tested."}, "notes": ["Spin–orbit coupling is left out. Where an edge is made of the levels of Te or Se, other than s levels, it can change that carrier's mass severalfold, and the other values change with the mass.", "Masses are in electron masses, at the polar phonons' energy from each band edge, and α is the Fröhlich coupling. The model leaves out short-range forces, which can trap a carrier whatever its α.", "Here k is in the reciprocal vectors of the cell that is given.", "The remaining notes are on the crystal's structure and ground state.", "r²SCAN puts Cu's and Ag's filled d levels too high, so such a compound's gap is typically 0.6 to 1.1 eV too narrow, and can close."], "caution": "Some of these results are doubtful; see the notes after them.", "structure": {"cell": {"a": 8.19, "c": 9.767}, "sites": [["Cu", "9b", 0.165, 0.835, 0], ["Nb", "3a", 0, 0, 0.1674], ["Te", "3a", 0, 0, 0.4388], ["Se", "9b", 0.1711, 0.8289, 0.7498]], "relaxed_in": "r²SCAN", "starting_structure": "a calculated one from the Open Quantum Materials Database"}, "values": {"electron_frohlich_coupling": 0.118, "electron_polaron_binding_meV": 3.4, "electron_polaron_mass_m_e": 1.1, "hole_frohlich_coupling": 0.087, "hole_polaron_binding_meV": 2.5, "hole_polaron_mass_m_e": 0.63, "mean_longitudinal_polar_phonon_meV": 28}, "ground_state": {"method": "r²SCAN", "program": "dft", "energy_above_hull_meV_per_atom": 0, "magnetic_order": "none"}, "notes_on_the_results": {"notes": ["ε∞ is 7.45 and ε₀ is 7.74, and 1/ε∞ − 1/ε₀, as a mean over directions, is 0.00501. The longitudinal polar modes that screen most lie between 16 and 39 meV.", "Electrons, at the zone-boundary point k = (0.5, 0, 0.5): the conductivity mass is 1.0, and α uses ⟨√m⟩² = 1.1. Summed over the polar modes, α is 0.12, and with a mean phonon of 28 meV the length √(ħ/2mω) is 11.0 Å. The polaron is bound by 3.4 meV, and its mass is 1.1. By direction and band, the masses run from about 0.72 to 2.2 or more, so one mass stands for them only roughly.", "Holes, at the zone-boundary point k = (0, 1, 0.5): the conductivity mass is 0.62, and α uses ⟨√m⟩² = 0.59, over 2 bands. Summed over the polar modes, α is 0.09, and with a mean phonon of 28 meV the length √(ħ/2mω) is 15.0 Å. The polaron is bound by 2.5 meV, and its mass is 0.63.", "With so narrow a calculated gap, ε∞ and a light band's mass can be far off, and the polarons' values with them."]}, "run_times": {"this_property": ["r²SCAN DFPT Γ-point phonons, permittivity and Born charges with their ground state (8 atoms, 108 k-points, further k-points of its own for the field's response): 40 s on 16 vCPUs (AMD EPYC).", "r²SCAN single point with band energies, 2 runs (8 atoms, 54 k-points): 22 s (bands at 56 k-points) and 30 s (bands at 98 k-points) on 4 vCPUs (AMD EPYC).", "Together these used 14 vCPU-minutes."]}}